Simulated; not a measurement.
{"formula": "BaNi2Rh", "space_group": "R3m", "property": "Bader charges", "method": {"name": "r²SCAN, with Bader's analysis of the density", "program": "our DFT code", "known_error": "In our tests on over 100 crystals, our DFT code's and VASP's mean charges of an element differed by 0.01 e in the median, and by about 0.3 e at most, in perchlorates, where our DFT code's match a calculation with all the electrons."}, "notes": ["A Bader charge is not an oxidation state: in a salt it's usually smaller, and in an alloy it also counts how the atoms share the space.", "Our own script averages the atoms' charges, and gives any maximum of the density on a bond between two like atoms of a non-metal or metalloid to those atoms.", "Electrons between the atoms, as in an electride, count as an atom's unless the density has a maximum there."], "caution": "The crystal's structure or ground state is in some doubt; see the notes after the results.", "values": {"mean_charges_e": {"Ba": 1.21, "Ni": -0.24, "Rh": -0.73}, "mean_basin_volumes_Å3": {"Ba": 28.4, "Ni": 16.8, "Rh": 21.8}}, "structure": {"cell": {"a": 4.215, "c": 16.351}, "sites": [["Ba", "3a", 0, 0, 0], ["Ni", "3a", 0, 0, 0.1787], ["Ni", "3a", 0, 0, 0.5008], ["Rh", "3a", 0, 0, 0.8192]], "relaxed_in": "r²SCAN", "starting_structure": "a calculated one from the Alexandria database"}, "ground_state": {"method": "r²SCAN", "program": "our DFT code", "energy_above_hull_meV_per_atom": 58, "magnetic_order": "antiferromagnetic", "kind_of_order_is_decided_in_this_method": false}, "notes_on_the_results": {"notes": ["The remaining notes are on the crystal's structure and ground state.", "Another structure of this formula, one from Alexandria in space group R-3m, lies 12 meV per atom below the crystal.", "The magnetic order is undecided, since the lowest states are too close to rank with confidence. DFT often gives a metal weak moments that the real one lacks, so this one's may not be real."]}, "run_times": {"this_property": ["Our DFT code, r²SCAN single point with Bader charges (8 atoms, 1,352 k-points, spin-polarised): 2.7 min on 16 vCPUs (Intel Xeon)."]}}